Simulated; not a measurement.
{"formula": "CaCuScSe3", "space_group": "Cmcm", "property": "relaxed structure and formation energy", "method": {"name": "r²SCAN", "program": "dft", "known_error": "On compounds other than oxides and halides in our tests, it missed measured formation enthalpies by 0.06 eV per atom and volumes by 1.6% on average. Its competing phases and elements may have used any of our builds. Put on one zero, their energies agreed within 0.13 meV per atom in nine of ten, but about one magnetic run in fifty ended in another state."}, "notes": ["A learned potential took the relaxation's first steps, and DFT finished it. No distortion of lower symmetry was looked for, except any that an order of spins or orbitals brings, so the crystal may be unstable against one.", "The hull is built from a list of measured and predicted phases of these elements, in the same method. Most of those were relaxed by a learned potential and then loosely by DFT, which in a few left the potential's cell as it was.", "In our tests the cohesive energies of 22 transition metals missed by 0.4 eV per atom on average, and a compound carries its elements' errors in proportion.", "A label such as Se1 counts that element's sites, in the structure's order.", "r²SCAN puts Cu's and Ag's filled d levels too high, so such a compound's gap is typically 0.6 to 1.1 eV too narrow, and can close."], "structure": {"cell": {"a": 3.895, "b": 13.046, "c": 10.174}, "sites": [["Ca", "4c", 0, 0.2429, 0.25], ["Cu", "4c", 0, 0.5257, 0.25], ["Sc", "4a", 0, 0, 0], ["Se", "4c", 0, 0.9144, 0.25], ["Se", "8f", 0, 0.3622, 0.5626]], "relaxed_in": "r²SCAN", "before_relaxation": {"source": "a calculated one from the Alexandria database", "space_group": "Cmcm", "cell": {"a": 3.913, "b": 13.114, "c": 10.21}, "sites": [["Ca", "4c", 0, 0.2415, 0.25], ["Cu", "4c", 0, 0.526, 0.25], ["Sc", "4a", 0, 0, 0], ["Se", "4c", 0, 0.9136, 0.25], ["Se", "8f", 0, 0.3615, 0.5614]]}}, "values": {"formation_energy_eV_per_atom": -1.634, "energy_above_hull_meV_per_atom": 8, "cohesive_energy_eV_per_atom": 4.57, "band_gap_eV": 0.93, "gap_is_direct": false, "least_direct_gap_eV": 1.13, "density_g_per_cm3": 4.95, "volume_Å3_per_atom": 21.54, "magnetic_order": "none", "dimensions_of_bonding": 3, "is_polar": false, "nearest_neighbours_Å": {"Cu–Se": 2.4, "Sc–Se": 2.73, "Ca–Se": 2.97}, "neighbours": {"Ca": "8 Se (2 at 2.97, 4 at 3.05 and 2 at 3.54 Å) and 2 Cu at 3.44 Å", "Cu": "4 Se (2 at 2.40 and 2 at 2.43 Å) and 4 Sc at 3.22 Å [CuSe₄ tetrahedron, angles 105 to 111°]", "Sc": "6 Se (4 at 2.73 and 2 at 2.78 Å) and 4 Cu at 3.22 Å [ScSe₆ octahedron]", "Se1": "2 Cu at 2.43 Å (107° apart), 2 Sc at 2.78 Å and 2 Ca at 2.97 Å", "Se2": "1 Cu at 2.40 Å, 2 Sc at 2.73 Å and 3 Ca (2 at 3.05 and 1 at 3.54 Å)"}, "shortest_distances_of_other_pairs_Å": {"Ca–Ca": 3.9, "Cu–Cu": 3.9, "Sc–Sc": 3.9}, "lowest_mixture_of_other_formulas": [{"formula": "CuScSe2", "space_group": "C2/m", "share_of_atoms": 0.667, "formation_energy_eV_per_atom": -1.293, "structure_is_from": "the Materials Project"}, {"formula": "CaSe", "space_group": "Fm-3m", "share_of_atoms": 0.333, "formation_energy_eV_per_atom": -2.324, "structure_is_from": "the Materials Project"}], "energy_above_that_mixture_meV_per_atom": 3}, "notes_on_the_results": {"notes": ["Through its 8 Se, Ca shares faces with 2 Ca, edges with 4 Ca, 3 Cu and 6 Sc, and corners with 4 Cu and 4 Sc. Through its 4 Se, Cu shares edges with 3 Ca and 4 Sc, and corners with 4 Ca and 2 Cu (Cu–Se–Cu 107°). Through its 6 Se, Sc shares edges with 6 Ca, 4 Cu and 2 Sc, and corners with 4 Ca and 2 Sc (Sc–Se–Sc 133°).", "The formation energy is relative to fcc Ca, fcc Cu, hcp Sc (ferromagnetic in r²SCAN, unlike the real metal; the moments lower that metal by about 40 meV per Sc atom) and trigonal Se.", "The crystal lies 8 meV per atom above another structure of this formula, one from Alexandria in space group P2_1/m. That structure has a formation energy of −1.642 eV per atom and 22.1 Å³ per atom, and is listed with 12 atoms in its primitive cell. On its own mesh of k-points, that structure's gap is 0.6 eV in r²SCAN (a full calculation, which looks between those k-points, may find it up to 1 eV narrower, or closed).", "No moments survive from a start with parallel spins.", "The band gap is indirect, from Γ to the zone-boundary point k = (0, 1, 0). The least direct gap lies at the zone-boundary point k = (0, 1, 0). Here k is in the reciprocal axes of the conventional cell."]}, "run_times": {"relaxation_and_ground_state": ["The learned potential PET-MAD, first guess at the structure, which DFT may not use (12 atoms): 13 s on 4 vCPUs (AMD EPYC).", "r²SCAN single point, 3 runs (12 atoms): from 14 s (48 k-points, spin-polarised) to 20 s (192 k-points) on 4 vCPUs (AMD EPYC), summing to 51 s.", "r²SCAN relaxation (12 atoms, 80 k-points, 4 steps): 9 s on 16 vCPUs (AMD EPYC).", "r²SCAN single point with band energies (12 atoms, 96 k-points, bands at 99 k-points): 14 s on 16 vCPUs (AMD EPYC).", "r²SCAN single point with band energies (12 atoms, 96 k-points, bands at 8 k-points): 14 s on 4 vCPUs (AMD EPYC).", "Together these used 11 vCPU-minutes."]}}